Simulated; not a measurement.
{"formula": "LiNbO2F2", "space_group": "P2_1/c", "property": "relaxed structure and formation energy", "method": {"name": "r²SCAN", "program": "dft", "known_error": "On oxides and halides in our tests, it missed measured formation enthalpies by 0.07 eV per atom and volumes by 1% on average. Its competing phases and elements may have used any of our builds. Put on one zero, their energies agreed within 0.13 meV per atom in nine of ten, but about one magnetic run in fifty ended in another state."}, "notes": ["The hull is built from a list of measured and predicted phases of these elements, in the same method. Most of those were relaxed by a learned potential and then loosely by DFT, which in a few left the potential's cell as it was.", "In our tests the cohesive energies of 22 transition metals missed by 0.4 eV per atom on average, and a compound carries its elements' errors in proportion.", "A label such as O1 counts that element's sites, in the structure's order.", "The formation energy is relative to bcc Li, bcc Nb, O₂ molecules and F₂ molecules.", "Our list of phases has no other structure of this formula, so none was compared.", "The relaxed crystal is itself among the listed phases, one from the Materials Project.", "In a wide-gap oxide of Ti, V, Nb, Ta, Mo or W, the gap in r²SCAN is typically 0 to 15% below the measured edge of absorption, by our tests."], "values": {"formation_energy_eV_per_atom": -3.113, "energy_above_hull_meV_per_atom": 9, "cohesive_energy_eV_per_atom": 5.69, "band_gap_eV": 4.0, "gap_is_direct": false, "least_direct_gap_eV": 4.09, "density_g_per_cm3": 4.16, "volume_Å3_per_atom": 11.29, "magnetic_order": "none", "dimensions_of_bonding": 3, "is_polar": false, "nearest_neighbours_Å": {"Nb–O": 1.81, "Li–F": 1.92, "Nb–F": 2.0}, "neighbours": {"Li": "4 F at 1.92 to 2.14 Å and 2 O at 2.12 and 2.45 Å [LiF₄O₂ octahedron, uneven bonds, angles 74 to 104°]", "Nb": "4 O (3 at 1.81 to 1.94 and 1 at 2.19 Å) and 2 F at 2.00 and 2.03 Å [NbO₄F₂ octahedron, uneven bonds, angles 78 to 103°]", "O1": "2 Nb at 1.81 and 2.19 Å and 1 Li at 2.12 Å", "O2": "2 Nb at 1.90 and 1.94 Å (138° apart) and 1 Li at 2.45 Å", "F1": "2 Li at 1.92 and 2.00 Å and 1 Nb at 2.03 Å", "F2": "1 Nb at 2.00 Å and 2 Li at 2.05 and 2.14 Å"}, "shortest_distances_of_other_pairs_Å": {"Li–Nb": 3.22, "Li–Li": 3.41, "Nb–Nb": 3.59}, "lowest_mixture_of_other_formulas": [{"formula": "NbO2F", "space_group": "P3_121", "share_of_atoms": 0.667, "formation_energy_eV_per_atom": -3.098, "structure_is_from": "our own calculations"}, {"formula": "LiF", "space_group": "Fm-3m", "share_of_atoms": 0.333, "formation_energy_eV_per_atom": -3.171, "structure_is_from": "the Materials Project"}], "energy_above_that_mixture_meV_per_atom": 9}, "structure": {"cell": {"a": 7.449, "b": 5.031, "c": 7.406, "beta": 102.43}, "sites": [["Li", "4e", 0.1487, 0.2395, 0.3341], ["Nb", "4e", 0.3323, 0.7325, 0.1619], ["O", "4e", 0.3052, 0.605, 0.929], ["O", "4e", 0.4433, 0.0743, 0.8016], ["F", "4e", 0.0892, 0.5778, 0.1925], ["F", "4e", 0.1889, 0.0644, 0.0825]], "relaxed_in": "r²SCAN", "before_relaxation": {"source": "a calculated one from the Materials Project", "space_group": "P2_1/c", "cell": {"a": 7.851, "b": 5.115, "c": 7.492, "beta": 102.47}, "sites": [["Li", "4e", 0.1281, 0.2314, 0.3541], ["Nb", "4e", 0.3319, 0.7367, 0.1733], ["O", "4e", 0.2985, 0.6128, 0.937], ["O", "4e", 0.459, 0.0601, 0.8025], ["F", "4e", 0.0995, 0.5626, 0.2008], ["F", "4e", 0.1854, 0.0629, 0.0925]]}}, "notes_on_the_results": {"notes": ["DFT reaches this structure both by itself and after a learned potential has taken the relaxation's first steps. No distortion of lower symmetry was looked for, except any that an order of spins or orbitals brings, so the crystal may be unstable against one.", "Through its 2 O and 4 F, Li shares edges with 2 Nb, and corners with 4 Li (Li–F–Li 121 to 124°) and 4 Nb. Through its 4 O and 2 F, Nb shares edges with 2 Li, and corners with 4 Li and 4 Nb (Nb–O–Nb 136 to 138°).", "No moments survive from a start with parallel spins.", "The band gap is indirect, from a point near k = (0.47, 0.46, 0.01) to the zone-boundary point k = (0.5, 0, 0). The least direct gap lies at a point near k = (0.4, 0, 0.4). Here k is in the reciprocal axes of the conventional cell."]}, "run_times": {"relaxation_and_ground_state": ["The learned potential PET-MAD, first guess at the structure, which DFT may not use (24 atoms): 13 s on 4 vCPUs (AMD EPYC).", "r²SCAN single point, 3 runs (24 atoms): from 12 s (32 k-points, spin-polarised) to 28 s (36 k-points, spin-polarised) on 4 vCPUs, summing to 59 s.", "r²SCAN relaxation, 2 runs (24 atoms): 31 s (36 k-points, 7 steps) and 34 s (24 k-points, 8 steps) on 4 vCPUs (Intel Xeon).", "r²SCAN single point with band energies, 3 runs (24 atoms, 36 k-points): from 14 s (bands at 23 k-points) to 60 s (bands at 103 k-points) on 4 vCPUs (Intel Xeon), summing to 1.8 min.", "Together these used 16 vCPU-minutes."]}}